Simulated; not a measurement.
{"formula": "MgWO4", "space_group": "P2/c", "property": "an insulator's quasiparticle gap, with spin–orbit coupling", "method": {"name": "G₀W₀ with spin–orbit coupling, starting from the crystal as relaxed in r²SCAN", "program": "dft", "run_in": "G₀W₀ with spin–orbit coupling", "as_run": ["G₀W₀ from r²SCAN, by the DFT code, on the structure that r²SCAN relaxed in the DFT code, with the screening's full dependence on frequency and without phonons. Each band edge is then moved as spin–orbit coupling moves it in r²SCAN."], "by_quantity": ["band gap, least direct gap: G₀W₀ from r²SCAN, plus r²SCAN's shift by spin–orbit coupling"], "in_general": "One step of many-body perturbation theory corrects the band edges, usually r²SCAN's. With elements beyond Ni, each then moves as spin–orbit coupling moves it in r²SCAN. Excitons and phonons are left out. On 23 heavy-atom crystals it missed measured gaps by 0.2 eV on average and 0.9 at worst, mostly too wide. Beyond those, CsF's was 0.8 too narrow. Copper's filled d levels make gaps about 1 eV too narrow, probably partly because our basis is incomplete. The DFT code calculates the quasiparticle levels, and r²SCAN's with and without the coupling. Our own scripts extrapolate the first in plane waves and k-points, interpolate them onto the crystal's denser bands, and add the coupling's effect.", "caveats": ["No parameter was fitted to measurement, but r²SCAN is G₀W₀'s usual start here because it came nearest to measured gaps in tests, which may have included this crystal."]}, "notes": ["G₀W₀ from r²SCAN, by the DFT code, on the structure that r²SCAN relaxed in the DFT code, with the screening's full dependence on frequency and without phonons. Each band edge is then moved as spin–orbit coupling moves it in r²SCAN."], "values": {"band_gap_by_G₀W₀_plus_r²SCAN's_shift_by_spin–orbit_coupling_in_eV": 5.39, "least_direct_gap_by_G₀W₀_plus_r²SCAN's_shift_by_spin–orbit_coupling_in_eV": 5.42, "excess_of_the_least_direct_gap_over_the_band_gap_by_G₀W₀_plus_r²SCAN's_shift_by_spin–orbit_coupling_in_eV": 0.03}, "structure": {"cell": {"a": 4.685, "b": 5.687, "c": 4.923, "beta": 90.5}, "sites": [["Mg", "2e", 0, 0.1712, 0.25], ["W", "2f", 0.5, 0.6827, 0.25], ["O", "4g", 0.243, 0.1229, 0.5995], ["O", "4g", 0.284, 0.3925, 0.0634]], "relaxed_in": "r²SCAN", "starting_structure": "a measured one from the Crystallography Open Database"}, "notes_on_the_results": {"notes": ["Band gap in G₀W₀, with spin–orbit coupling: 5.39 eV, indirect, from the zone-boundary point k = (0.5, 0, 0) to the zone-boundary point k = (0, 0.5, 0). The least direct gap is 5.42 eV, at the zone-boundary point k = (0, 0.5, 0). Other k-points, in another valley or along a flat band, lie so near an edge in energy that whether the gap is direct is too close to tell. Taken at face value, the valence band is 0.03 eV lower at Γ than at the zone-boundary point k = (0.5, 0, 0). Here k is in the reciprocal axes of the conventional cell. Without the coupling the band gap is 5.41 eV. The steps and the error that follow are of that gap.", "In r²SCAN, G₀W₀'s two edge states lie 3.80 eV apart. With bare exact exchange in place of r²SCAN's exchange and correlation they would lie 14.2 eV apart, so screening takes back 8.8 eV. The quasiparticles' weights Z are 0.76 at the top and 0.80 at the bottom.", "Convergence: 32 k-points, with the screening and the empty bands cut off at 100 eV, give an unconverged 5.29 eV. Extrapolating the mesh, from 16 and 32 points, changes that by −0.01 eV. Extrapolating the basis, by runs with harder PAW files and cutoffs of up to 260 eV on a coarser mesh, and by a remainder that is fitted to higher cutoffs in small cells, changes it by +0.12 eV. The numerical error is about ±0.06 eV, mostly from the basis."], "on_the_method": {"caveats": ["The numerical error is about ±0.06 eV, mostly from the basis."], "uncertainty_of_the_calculation": {"band gap": "0.06 eV"}}}, "run_times": {"this_calculation": ["G₀W₀@r²SCAN quasiparticle energies with their ground state, 6 runs (12 atoms): from 18 s (4 k-points, 346 bands, 100 eV screening cutoff) to 7.6 min (4 k-points, 1,310 bands, 260 eV screening cutoff) on 4 vCPUs (Intel Xeon), summing to 18 min.", "r²SCAN single point with band energies (12 atoms, 72 k-points, bands at 10 k-points): 11 s on 4 vCPUs (Intel Xeon).", "r²SCAN+SOC single point with band energies (12 atoms, 72 k-points, with a search for the band edges over many further k-points): 4.4 min on 16 vCPUs (Intel Xeon).", "Together these used 2.4 vCPU-hours."]}}